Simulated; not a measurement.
{"material": "amorphous Si₄₂Al₂₃Zr₂₃Sr₁₂ oxynitride with 44% N", "nominal_atomic_percent": {"Al": 9.4, "N": 26.02, "O": 33.11, "Si": 17.17, "Sr": 4.9, "Zr": 9.4}, "how_its_cells_were_made": "The learned potential PET-MAD-S 1.6 cooled 6 melts of about 101 atoms (starting temperature 3900 to 4200 K) at 86 to 91 K/ps, with its pressure corrected to DFT's, to 45% of their starting temperature, and then to 300 K in a few ps. VASP, in r²SCAN+rVV10 without spin, then relaxed each glass's atoms and volume at 0 K. Springs kept the hot anions from pairing. So fast a quench leaves more disorder than a real glass has, and the composition may really crystallise or unmix.", "cell": "Number 2 of 6. One cell's values scatter about the glass's.", "atoms_in_the_cell": {"Al": 9, "N": 27, "O": 34, "Si": 18, "Sr": 5, "Zr": 10}, "structure": {"method": "A learned potential's quench, last relaxed in r²SCAN+rVV10 by our DFT code.", "cubic_cell_side_angstrom": 11.087, "positions_angstrom": {"Al": [[3.54, 2.36, 2.0], [3.85, 10.66, 2.8], [10.58, 3.26, 10.5], [2.11, 8.45, 2.94], [1.42, 4.59, 1.53], [9.45, 7.69, 7.2], [3.78, 9.45, 7.03], [10.11, 0.56, 6.41], [3.77, 9.53, 10.51]], "N": [[5.51, 1.39, 8.42], [1.95, 9.89, 10.0], [6.26, 2.67, 5.66], [0.55, 3.3, 9.03], [9.42, 1.93, 10.87], [8.82, 7.03, 0.82], [8.82, 2.65, 2.72], [5.26, 10.77, 10.82], [3.45, 7.63, 10.67], [11.03, 3.49, 4.37], [5.17, 2.14, 1.25], [0.33, 0.17, 0.6], [0.49, 1.38, 2.93], [9.32, 6.02, 7.86], [0.02, 0.36, 8.39], [6.79, 5.52, 6.48], [1.95, 9.65, 7.09], [2.42, 1.15, 8.2], [7.82, 3.77, 8.63], [8.88, 3.71, 6.18], [9.72, 4.87, 10.47], [6.16, 7.28, 1.23], [6.19, 7.47, 4.33], [3.05, 6.92, 2.8], [7.42, 3.53, 0.47], [2.53, 3.76, 2.73], [3.25, 2.79, 5.76]], "O": [[0.46, 3.16, 0.89], [3.42, 9.34, 3.82], [0.95, 8.93, 1.67], [2.34, 5.36, 0.21], [4.86, 4.62, 0.61], [4.61, 10.68, 6.05], [8.28, 9.12, 3.23], [0.04, 7.67, 6.64], [8.2, 5.87, 4.18], [3.27, 1.14, 3.29], [1.12, 8.46, 4.48], [6.94, 10.24, 8.57], [8.51, 0.69, 7.07], [4.36, 7.92, 6.59], [3.58, 5.71, 5.26], [3.04, 10.12, 1.23], [4.37, 9.84, 8.69], [2.47, 1.73, 0.75], [0.34, 6.86, 10.52], [0.41, 4.72, 6.64], [9.62, 1.11, 4.71], [1.98, 6.22, 8.76], [5.54, 10.77, 2.47], [7.02, 5.7, 10.19], [10.7, 10.13, 5.75], [0.12, 2.11, 6.61], [4.5, 4.29, 7.98], [8.16, 7.93, 6.01], [8.59, 9.96, 10.65], [0.04, 5.7, 1.76], [7.48, 0.83, 1.16], [7.03, 8.04, 9.8], [6.24, 4.14, 2.89], [9.22, 8.94, 8.39]], "Si": [[7.31, 7.04, 0.0], [8.21, 4.87, 7.34], [5.59, 10.95, 9.17], [0.76, 9.01, 6.04], [10.21, 2.17, 3.59], [10.55, 3.58, 5.98], [8.01, 4.39, 10.2], [2.05, 6.69, 10.31], [7.97, 9.27, 9.34], [1.61, 10.64, 8.49], [8.35, 2.22, 1.11], [10.23, 6.17, 0.46], [0.94, 1.6, 1.31], [1.5, 10.03, 0.55], [5.88, 0.55, 1.11], [0.86, 1.9, 8.15], [5.95, 3.66, 1.34], [7.3, 6.69, 5.37]], "Sr": [[5.1, 6.6, 8.53], [1.12, 5.9, 4.6], [6.99, 10.11, 5.03], [3.77, 2.95, 9.91], [10.38, 10.15, 3.16]], "Zr": [[7.25, 2.16, 7.41], [1.95, 2.55, 4.21], [4.7, 4.26, 6.08], [7.6, 3.67, 4.33], [0.09, 5.38, 8.55], [4.22, 6.49, 1.19], [7.66, 7.4, 2.7], [4.23, 7.47, 4.59], [4.09, 1.33, 6.85], [9.99, 0.16, 10.19]]}}, "density": {"method": "The volume that VASP's r²SCAN+rVV10 gave after the learned potential's quench.", "known_error": "It was 4% from the measured density (root mean square) in 45 oxide glasses and dense films.", "g_per_cm3": 3.68}, "thermal_conductivity": {"method": "Calculated by the harmonic theory of Allen and Feldman, in r²SCAN+rVV10 without spin, by our plane-wave PAW DFT code. That relaxed the cell's atoms again at its volume, to 0.003 eV/Å, and found its force constants by perturbation theory, at 500 eV and Γ. They were interpolated to 4×4×4 wavevectors, with the long-ranged forces of the Born charges. A mode's diffusivity sums its couplings to the others by the heat flux, and we gave that sum's delta function a Gaussian's standard deviation of 1.4 meV, which is four spacings of the lower half of the modes. The modes have Bose–Einstein statistics, and the structure is frozen at every temperature. Anharmonicity, the long free paths of sound waves, any electrons' heat and a film's interfaces are left out.", "known_error": "It usually reads low, and it failed its check on films. For about 55 bulk oxide glasses at room temperature, it gave a median 0.8 of the measured value, and 0.65 to 1.1 for eight in ten. About a quarter of those were measured as diffusivities, which we multiplied by our own heat capacities. For 19 oxide and nitride films the median was 0.8 too, but that range was 0.5 to 1.6, and it predicted the changes between one laboratory's films no better than assuming none. In–Zn and In–Ga–Zn oxides read 0.45 to 0.75, and no oxide of Hf or Zr could be checked. Other temperatures are nearly unchecked, and the cold values can be much lower still, as Si₃N₄'s was at 100 K.", "cautions": ["Some of these results are doubtful; see the notes after them."], "at_300_k_w_per_m_k": 0.823, "along_x_y_and_z_at_300_k_w_per_m_k": [0.802, 0.77, 0.895], "by_temperature_w_per_m_k": {"100 K": 0.393, "150 K": 0.553, "200 K": 0.67, "250 K": 0.757, "300 K": 0.823, "400 K": 0.911, "500 K": 0.965, "600 K": 0.999}, "notes_on_the_results": {"cautions": ["In this cell, some interpolated modes away from Γ are imaginary, and are left out."]}}, "dielectric_response": {"method": "Perturbation theory in r²SCAN+rVV10 by our DFT code, on a shifted 2×2×2 mesh, with the ions' part from the harmonic modes at Γ. One soft mode can dominate that part in a cell.", "known_error": "These weren't themselves checked against measurements. In 356 oxide cells both constants were a median 2% above those of a method in VASP, whose static constant erred by about 25% against measured oxides. That one was 1.6 to 1.8 times too high for five of nine films with much La or Zr, and only 0.4 to 0.6 of the four highest measured constants, those of Nb₂O₅, SrTa₂O₆, LaLuO₃ and a bismuth borate.", "electronic_dielectric_constant": 3.75, "static_dielectric_constant": 11.8, "mean_born_charges_e": {"Al": 2.76, "N": -2.53, "O": -2.06, "Si": 3.2, "Sr": 2.66, "Zr": 4.23}}, "run_times": ["r²SCAN+rVV10 relaxation, perturbation theory with a field and Allen–Feldman sums in our DFT code (103 atoms): 579 s on 16 vCPUs (Intel Xeon)."]}